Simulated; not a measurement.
{"film": "amorphous In–Ga–Zn oxide (In:Ga:Zn = 1:2:1)", "defect": "one added H", "method": "Plane-wave PAW DFT in VASP 6.6.1, with the potentials In_d, Ga_d_GW, Zn, O and H, at 450 eV, in a periodic amorphous cell of about 72 metal atoms, made self-consistent at the one k-point (¼, ¼, ¼). Each run begins with a rough one in PBEsol, which in a charged cell gives a BRMIX warning, as it starts from neutral atoms. Every run is a single point at a structure that r²SCAN relaxed in our DFT code, in a cell that a learned potential had quenched. A defect's structure is a minimum from a search about one site. It needn't be the lowest there, nor its charge the stable one. The cell has one defect for about 100 O, and a uniform background cancels any charge. Its O are matched to the perfect film's by the least movement, which also names any vacant site, and a distance from the defect is from the nearest of that site and its H. r²SCAN and LAK are meta-GGAs, and HSE06 is a screened hybrid. A quadrupole coupling, as NMR sees it, is C_Q = eQV_zz/h, where V_zz is the largest principal value in size of the electric field gradient at the nucleus, with the atoms at rest and no spin. η is that tensor's asymmetry, from 0 to 1, and near 1 the sign of C_Q means little. Q is 2.85783 for ²H, −25.58 for ¹⁷O, 772 for ¹¹⁵In, 107 for ⁷¹Ga and 122 for ⁶⁷Zn, in mb (Pyykkö, Mol. Phys. 116, 1328, 2018), the last good to 8%. The cores are frozen, so their polarisation is left out. The atoms described are any H, any hydroxyl's O, the nearest metal to any H on metal and, where electrons are trapped, the nearby metal or pair of metals whose spheres gain most s electrons in r²SCAN. Beside an H, those must also match the metals that hold the electrons in our DFT code. If that leaves no O or no metal, the most changed one is added, which is that within 4 Å whose 1s level the defect moves most, up or down. In, Ga and Zn count as bonded to O within 2.65, 2.35 and 2.5 Å, and to H within 2.45, 2.2 and 2.25, and H to O within 1.3.", "film's_making": "The film is modelled by 8 cubic, periodic and stoichiometric cells of 171 atoms, with no surface and no hydrogen of their own. A learned potential cooled each from a melt, at 10 K/ps from 1,900 to 700 K, at no pressure. r²SCAN relaxed the cells to zero pressure, though a cube keeps a shear stress of about 1 GPa, and aged them: it put a vacancy (neutral, and +2) or a proton at each O, or a hydride beside each metal atom, relaxed, undid that and relaxed again, and kept any form that was over 0.04 eV lower with no O–O or metal–metal bond. A wider search can still find lower ones. A sputtered or ALD film isn't made so, and its structure may differ.", "known_errors": "Against PySCF's r²SCAN with all electrons in 11 small molecules, the gradients at In, Ga and Zn were on average 10 to 12% too small with the usual potentials, and 2 to 4% with semicore ones, which free the next s and p shells. With either they were about 4% too small at O, and 3% too large at H. In four cells of amorphous InGaZnO₄, semicore potentials raised In's by 10%, Ga's by 9% and Zn's by 4%. No value here is corrected for that. In five defects' cells with the usual potentials, a cutoff of 600 eV or four k-points moved an element's in r²SCAN by under 1% on average. No larger cell was tried, and no second code has repeated a film.", "lab_check": "Against seven measured couplings of Zn, Ga and O in crystalline oxides and hydroxides, r²SCAN's median miss was 20%, which misses our bar of 15%, LAK's 20% and HSE06's 18%. r²SCAN's were 20 to 26% too small at three Ga, 43% at the one Zn, and up to 17% too large at three O. With semicore potentials, which we tried afterwards, its median miss was 18%. We found none at In or H, or in a film.", "series": "Quadrupole couplings: added H atoms in amorphous In–Ga–Zn oxide (In:Ga:Zn = 1:2:1)", "cell": {"name": "cell 5, site 163", "atoms_with_no_defect": "In18 Ga36 Zn18 O99", "side_Å": 13.03, "film's_density_g/cm³": 5.66}, "charge": "−1", "hydrogen_is": "H on metal", "atoms_within_4_Å_of_the_defect_or_described_below,_by_their_numbers_in_this_cell,_xyz_in_Å": "H 171: 0.00 0.00 0.00; Zn 59: 1.27 1.02 0.21; Ga 42: -0.09 -1.81 0.38; O 113: -0.71 -1.71 -1.53; O 163: 1.77 -1.78 0.39; O 122: -1.24 -1.25 1.87; O 140: 0.89 1.71 1.98; O 86: 0.62 2.56 -0.97; Ga 43: -2.33 -0.77 -1.69; Ga 49: -2.65 -0.13 1.54; O 110: -1.84 0.86 -2.33; Ga 32: -0.35 1.97 -2.44; Ga 25: 0.33 -1.11 -2.99; O 79: -3.22 -0.31 -0.19; O 156: 3.15 0.64 -0.48; O 141: 0.92 0.68 -3.05; In 12: 3.01 -1.37 -1.31; O 114: -0.24 -3.64 0.79; O 93: -2.45 1.46 2.43", "about_this_form": ["The perfect film here is a lower form of the cell, to which the search for this defect led.", "This form came from a search for H on metal, which usually isn't the lowest at this charge: in r²SCAN a hydroxyl beside a metal–metal bond is often lower."], "nuclei": [{"nucleus": "²H of atom 171", "is": "an H on metal", "neighbours_(and_how_many_O_each_metal_has)": "Zn at 1.64 Å (3 O), Ga at 1.86 Å (4 O); nearest O at 2.41 and 2.54 Å", "C_Q_MHz": {"r²SCAN": 0.061, "LAK": 0.063, "HSE06": 0.063}, "η": {"r²SCAN": 0.32, "LAK": 0.32, "HSE06": 0.33}}, {"nucleus": "¹⁷O of atom 114", "is": "the most changed O within 4 Å", "neighbours_(and_how_many_O_each_metal_has)": "Ga at 1.86 Å (5 O), Ga at 1.87 Å (4 O), Zn at 1.92 Å (4 O)", "from_the_defect_Å": 3.73, "in_the_perfect_film": "Ga at 1.82 Å (4 O), Ga at 1.89 Å (5 O), Zn at 1.94 Å (4 O)", "moved_from_there_Å": 0.13, "in_the_perfect_film_in_r²SCAN": {"C_Q_MHz": 4.26, "η": 0.99}, "C_Q_MHz": {"r²SCAN": 4.41, "LAK": 4.07, "HSE06": 4.59}, "η": {"r²SCAN": 0.86, "LAK": 0.9, "HSE06": 0.87}}, {"nucleus": "⁶⁷Zn of atom 59", "is": "the nearest metal to an H on metal", "neighbours": "O at 1.94, 2.03 and 2.05 Å; H at 1.64 Å; nearest metal Ga at 3.15 Å", "from_the_defect_Å": 1.64, "in_the_perfect_film": "O at 1.93, 1.99, 2.01 and 2.08 Å; nearest metal In at 3.16 Å", "moved_from_there_Å": 0.25, "in_the_perfect_film_in_r²SCAN": {"C_Q_MHz": 21.1, "η": 0.87}, "C_Q_MHz": {"r²SCAN": 11.0, "LAK": 11.3, "HSE06": 11.5}, "η": {"r²SCAN": 0.38, "LAK": 0.39, "HSE06": 0.37}}], "other_atoms_within_4_Å": {"columns": "the atom (and its neighbours), its distance from the defect in Å, C_Q in MHz in the perfect film in r²SCAN, the same here in r²SCAN, LAK and HSE06, and η here in r²SCAN", "rows": ["Ga 42 (4 O and 1 H, was 4 O) 1.86 -19.2 17.1 17.2 17.7 0.35", "O 113 (Ga3) 2.41 4.99 5.15 4.89 5.31 0.55", "O 163 (InGaZn) 2.54 4.47 4.90 4.54 5.15 0.41", "O 122 (InGa2) 2.57 6.19 6.39 5.95 6.64 0.46", "O 140 (InGaZn) 2.76 5.18 5.48 5.05 5.71 0.24", "O 86 (Ga2Zn) 2.81 5.58 5.08 4.68 5.28 0.64", "Ga 43 (4 O) 2.98 19.9 18.0 17.9 18.6 0.35", "Ga 49 (4 O) 3.07 21.5 22.8 22.8 23.5 0.14", "O 110 (Ga2Zn) 3.09 -4.99 5.06 -4.67 5.25 0.96", "Ga 32 (4 O) 3.15 20.2 22.8 22.9 23.5 0.56", "Ga 25 (4 O) 3.21 -10.0 -10.1 -10.1 -10.4 0.79", "O 79 (Ga2Zn) 3.24 5.18 5.14 4.77 5.32 0.43", "O 156 (InGaZn2) 3.25 -1.99 -2.69 -2.60 -2.74 0.05", "O 141 (Ga3) 3.26 5.16 4.93 4.68 5.08 0.60", "In 12 (5 O) 3.56 186 184 183 193 0.62", "O 93 (InGaZn) 3.75 6.12 6.11 5.77 6.26 0.38"]}, "run_times": ["r²SCAN ground state, with core levels and field gradients, in VASP, 2 runs (171 to 172 atoms): 632 to 991 s each on 16 vCPUs (AMD EPYC, Intel Xeon).", "LAK ground state, with core levels and field gradients, in VASP (172 atoms): 998 s on 16 vCPUs (Intel Xeon).", "HSE06 ground state, with core levels and field gradients, in VASP (172 atoms): 3,261 s on 16 vCPUs (AMD EPYC)."]}